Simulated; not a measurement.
{"material": "Pt(111) on TiO₂(100) (rutile structure)", "family": "metal films on oxides and halides", "design": {"metal": "Pt(111)", "substrate": "TiO2(100)"}, "interface": "Pt(111) on TiO₂(100) (rutile structure)", "metal_structure": "fcc", "model": "A clean film on a clean face, at 0 K. It is strained to a common cell with at least six of its atoms to a layer, and never to a smaller one or a multiple of that, even where the two lattices match, so it usually meets the face at many different sites. The work of adhesion is the work to part them, or twice the metal's surface energy if that is less. The contact angle follows from it by the Young–Dupré equation.", "method": "r²SCAN+rVV10 with PAW, in the DFT code. The film was then moved to a slab of eight layers, relaxed beforehand in the face's smallest cell. The work to part, the DFT structure and the distances are on those eight layers, and the ceramic's surface energy is on four. Each material's crystal, the ceramic's surface energy, the metal's and an insulator's band edges were calculated once beforehand, and aren't among this design's timed runs. The crystals and edges are from the DFT code, and a surface energy whose method isn't given above is from the DFT code.", "check_against_measurements": {"summary": "The work of adhesion was compared with published wetting, mostly read at second hand (Harding 1970, Ogino 1973, Li 1992, Gladkikh 2015, and others). Nearly all is of liquid drops, whose works were divided by 0.78, the median ratio of the liquids' measured tensions to the calculated surface energies. On 46 pairs, changes were 0.73 J/m² off, against 0.84 for predicting none, but changes of substrate alone were no better than predicting none, and Fe, Co and Ni on silica came out about 1 J/m² too low. So the least change is supported only for a change of metal. A single contact angle, fitted to all pairs, does better, at 0.60. Pairs that reacted in the laboratory were left out, though some are allowed here, such as Ti on MgO. The angle was not scored, and the height and the barrier are unchecked. Three pairs that were found later, on Y₂O₃ and BaTiO₃, were missed by 0.4 to 0.6 J/m², and leave those figures nearly as they are. Only 16 of the listed crystals were compared, so the rest are unchecked, as are films of Sb, Bi and compounds.", "properties": {"work of adhesion": {"bar": "missed, with an error in a change of 0.73 J/m² where at most 0.45 was allowed, and 73% of signs right where 80% were needed", "least_change_taken_as_resolved": "0.8 J/m²"}}, "failed": {"a work of adhesion's change between two substrates": "an error in a change of 0.68 J/m², against a bar of 0.45 and 0.60 for predicting no change"}}, "warnings": ["There is no Hubbard U, and no spin unless the metal is a magnet, so electrons that pass to the oxide's cations are poorly described."], "caution": "Some of these results are doubtful; see the notes after them.", "work_of_adhesion_J_per_m2": 0.72, "work_to_part_J_per_m2": 0.72, "work_to_part_before_sides_relax_J_per_m2": null, "work_to_part_by_PET_MAD_J_per_m2": null, "given_back_as_sides_relax_J_per_m2": null, "contact_angle_degrees": 131, "metal_surface_energy_J_per_m2": 2.1, "ceramic_surface_energy_mean_of_both_faces_J_per_m2": 1.16, "first_layer_above_highest_ceramic_atom_angstrom": 1.92, "first_layer_to_nearest_ceramic_atom": {"Pt–O": {"least_angstrom": 2.07, "mean_angstrom": 2.54, "film_atoms": 10, "film_atoms_near_the_least": 5, "near_means_within_angstrom": 0.35}, "Pt–Ti": {"least_angstrom": 2.59, "mean_angstrom": 3.26, "film_atoms": 10, "film_atoms_near_the_least": 2, "near_means_within_angstrom": 0.35}}, "in_the_top_angstrom_of_a_cell_of_the_bare_face": "1 O and 1 Ti", "area_angstrom2": 67.6, "film_principal_strains": [0.0187, -0.0049], "angle_as_laid_between_film_shortest_in_plane_bond_and_face_shortest_repeat_degrees": 19.0, "k_mesh": [4, 3, 1], "electron_barrier_with_HSE06_edges_eV": null, "ceramic_HSE06_gap_on_its_mesh_eV": 3.39, "barrier_range_over_the_middle_atoms_eV": null, "barrier_definition": "The bulk's HSE06 conduction edge, lined up on the electrostatic potential at the slab's middle atoms, less the slab's r²SCAN+rVV10 Fermi level. The range is the span of those atoms' line-ups. That span is between single sites of a thin, relaxed slab, and isn't the mean's error. In 173 test designs the innermost atoms alone moved the mean by at most about 0.25 eV.", "bulk_HSE06_and_r2SCAN_edges_seconds_on_16_CPUs": 7, "structure_relaxed_by_PET_MAD": {"cell_angstrom": [[-4.583, -5.904, 0.0], [9.167, -2.952, 0.0], [0.0, 0.0, 28.835]], "elements": ["O", "O", "O", "O", "O", "Ti", "Ti", "Ti", "Ti", "Ti", "O", "O", "O", "O", "O", "O", "O", "O", "O", "O", "Ti", "Ti", "Ti", "Ti", "Ti", "O", "O", "O", "O", "O", "O", "O", "O", "O", "O", "Ti", "Ti", "Ti", "Ti", "Ti", "O", "O", "O", "O", "O", "O", "O", "O", "O", "O", "Ti", "Ti", "Ti", "Ti", "Ti", "O", "O", "O", "O", "O", "Pt", "Pt", "Pt", "Pt", "Pt", "Pt", "Pt", "Pt", "Pt", "Pt", "Pt", "Pt", "Pt", "Pt", "Pt", "Pt", "Pt", "Pt", "Pt", "Pt", "Pt", "Pt", "Pt", "Pt", "Pt", "Pt", "Pt", "Pt", "Pt", "Pt", "Pt", "Pt", "Pt", "Pt", "Pt", "Pt", "Pt", "Pt", "Pt", "Pt"], "positions_angstrom": [[1.616, -5.904, 5.5], [-2.968, -5.904, 5.5], [1.616, -2.952, 5.5], [6.199, -5.904, 5.5], [6.199, -2.952, 5.5], [2.113, -4.427, 6.474], [-2.47, -4.427, 6.474], [2.113, -1.476, 6.474], [6.697, -4.427, 6.474], [2.113, -7.379, 6.474], [3.302, -5.904, 7.274], [-1.281, -5.904, 7.274], [3.302, -2.952, 7.274], [-1.281, -2.952, 7.274], [7.886, -2.952, 7.274], [0.923, -4.428, 7.854], [5.506, -7.38, 7.854], [0.923, -1.476, 7.854], [5.506, -4.428, 7.854], [0.923, -7.38, 7.854], [4.449, -5.903, 8.718], [-0.134, -5.903, 8.718], [4.449, -2.951, 8.718], [-0.134, -2.951, 8.718], [9.032, -2.951, 8.718], [3.686, -4.428, 9.639], [-0.897, -4.428, 9.639], [3.686, -1.476, 9.639], [-0.897, -1.476, 9.639], [3.686, -7.38, 9.639], [1.399, -5.897, 10.24], [-3.191, -5.916, 10.22], [1.394, -2.956, 10.239], [5.987, -5.912, 10.195], [5.987, -2.936, 10.21], [2.198, -4.42, 11.112], [-2.371, -4.428, 11.059], [2.2, -1.473, 11.092], [6.788, -4.427, 11.048], [2.211, -7.374, 11.077], [3.283, -5.894, 11.983], [-1.295, -5.914, 11.911], [3.287, -2.969, 11.953], [-1.299, -2.942, 11.912], [7.874, -2.94, 11.933], [1.066, -4.412, 12.635], [5.662, -7.377, 12.573], [1.059, -1.468, 12.621], [5.668, -4.441, 12.541], [1.088, -7.394, 12.603], [4.537, -5.909, 13.303], [-0.142, -5.897, 13.33], [4.513, -2.929, 13.301], [-0.158, -2.959, 13.334], [9.068, -2.964, 13.302], [4.06, -4.446, 14.392], [-0.872, -4.425, 14.184], [3.813, -1.496, 14.222], [-0.822, -1.437, 14.294], [3.936, -7.377, 14.351], [4.914, -12.16, 16.588], [5.811, -9.492, 16.565], [2.12, -12.778, 16.504], [7.587, -11.534, 16.634], [3.965, -14.783, 16.651], [9.474, -13.578, 16.411], [10.366, -10.949, 16.538], [6.66, -14.228, 16.575], [12.24, -13.121, 16.374], [8.537, -16.306, 16.467], [3.612, -13.088, 18.864], [4.53, -10.456, 18.834], [0.869, -13.68, 18.797], [6.4, -12.522, 18.86], [7.296, -9.85, 18.882], [8.262, -14.571, 18.813], [9.17, -11.912, 18.85], [5.508, -15.179, 18.867], [10.954, -13.932, 18.646], [11.928, -11.324, 18.776], [2.428, -14.122, 21.069], [3.345, -11.465, 21.069], [4.262, -8.809, 21.069], [5.178, -13.532, 21.069], [6.095, -10.875, 21.069], [7.012, -15.598, 21.069], [7.928, -12.941, 21.069], [8.845, -10.285, 21.069], [9.762, -15.008, 21.069], [10.678, -12.351, 21.069], [4.873, -11.957, 23.336], [5.79, -9.301, 23.336], [2.123, -12.548, 23.336], [7.623, -11.367, 23.336], [3.956, -14.614, 23.336], [9.456, -13.433, 23.336], [10.373, -10.777, 23.336], [6.706, -14.024, 23.336], [12.206, -12.843, 23.336], [8.54, -16.09, 23.336]]}, "structure_relaxed_by_DFT": {"cell_angstrom": [[-4.583, -5.904, 0.0], [9.167, -2.952, 0.0], [0.0, 0.0, 37.72]], "elements": ["O", "O", "O", "O", "O", "Ti", "Ti", "Ti", "Ti", "Ti", "O", "O", "O", "O", "O", "O", "O", "O", "O", "O", "Ti", "Ti", "Ti", "Ti", "Ti", "O", "O", "O", "O", "O", "O", "O", "O", "O", "O", "Ti", "Ti", "Ti", "Ti", "Ti", "O", "O", "O", "O", "O", "O", "O", "O", "O", "O", "Ti", "Ti", "Ti", "Ti", "Ti", "O", "O", "O", "O", "O", "O", "O", "O", "O", "O", "Ti", "Ti", "Ti", "Ti", "Ti", "O", "O", "O", "O", "O", "O", "O", "O", "O", "O", "Ti", "Ti", "Ti", "Ti", "Ti", "O", "O", "O", "O", "O", "O", "O", "O", "O", "O", "Ti", "Ti", "Ti", "Ti", "Ti", "O", "O", "O", "O", "O", "O", "O", "O", "O", "O", "Ti", "Ti", "Ti", "Ti", "Ti", "O", "O", "O", "O", "O", "Pt", "Pt", "Pt", "Pt", "Pt", "Pt", "Pt", "Pt", "Pt", "Pt", "Pt", "Pt", "Pt", "Pt", "Pt", "Pt", "Pt", "Pt", "Pt", "Pt", "Pt", "Pt", "Pt", "Pt", "Pt", "Pt", "Pt", "Pt", "Pt", "Pt", "Pt", "Pt", "Pt", "Pt", "Pt", "Pt", "Pt", "Pt", "Pt", "Pt"], "positions_angstrom": [[1.784, -6.156, 5.618], [-2.804, -6.156, 5.617], [1.781, -3.204, 5.618], [-2.802, -3.203, 5.617], [-2.8, -0.252, 5.618], [2.286, -4.68, 6.588], [-2.298, -4.68, 6.586], [2.285, -1.728, 6.586], [-2.297, -1.728, 6.588], [-2.296, 1.224, 6.589], [3.483, -6.155, 7.375], [-1.102, -6.155, 7.37], [3.482, -3.204, 7.373], [-1.101, -3.203, 7.372], [-1.1, -0.251, 7.375], [1.039, -4.679, 17.166], [-3.538, -4.678, 17.154], [1.044, -1.723, 17.153], [-3.548, -1.719, 17.161], [-3.554, 1.232, 17.168], [4.69, -6.128, 18.071], [0.039, -6.169, 18.046], [4.657, -3.198, 18.105], [0.059, -3.202, 17.961], [0.08, -0.239, 17.97], [3.777, -4.675, 18.909], [-0.803, -4.674, 18.913], [3.765, -1.73, 18.92], [-0.777, -1.728, 18.894], [-0.786, 1.242, 18.892], [1.46, -6.149, 19.494], [-3.12, -6.155, 19.514], [1.447, -3.188, 19.51], [-3.071, -3.204, 19.48], [-3.065, -0.244, 19.474], [2.245, -4.686, 20.354], [-2.216, -4.623, 20.316], [2.245, -1.707, 20.401], [-2.001, -1.689, 20.426], [-2.165, 1.166, 20.322], [3.394, -6.108, 21.142], [-1.193, -6.187, 21.158], [3.364, -3.22, 21.153], [-1.181, -3.225, 21.229], [-1.14, -0.19, 21.156], [1.146, -4.667, 21.901], [-3.381, -4.682, 21.876], [1.151, -1.737, 21.964], [-3.386, -1.706, 21.728], [-3.378, 1.222, 21.851], [4.684, -6.134, 22.401], [-0.001, -6.204, 22.524], [4.646, -3.201, 22.43], [0.035, -3.18, 22.8], [0.189, -0.197, 22.923], [4.146, -4.664, 23.524], [-0.787, -4.807, 23.455], [3.831, -1.823, 23.421], [-0.994, -1.588, 23.343], [-0.721, 1.394, 23.454], [1.034, -4.677, 12.557], [-3.553, -4.678, 12.559], [1.031, -1.727, 12.558], [-3.551, -1.726, 12.557], [-3.548, 1.227, 12.555], [4.632, -6.158, 13.433], [0.093, -6.149, 13.434], [4.654, -3.208, 13.42], [0.083, -3.196, 13.456], [0.058, -0.248, 13.444], [3.803, -4.675, 14.334], [-0.78, -4.679, 14.333], [3.806, -1.724, 14.333], [-0.784, -1.726, 14.336], [-0.785, 1.225, 14.336], [1.509, -6.15, 14.858], [-3.073, -6.157, 14.85], [1.512, -3.202, 14.856], [-3.079, -3.201, 14.852], [-3.078, -0.244, 14.855], [2.398, -4.679, 15.786], [-2.223, -4.691, 15.723], [2.405, -1.744, 15.731], [-2.256, -1.717, 15.736], [-2.236, 1.247, 15.773], [3.329, -6.154, 16.626], [-1.261, -6.15, 16.625], [3.328, -3.198, 16.629], [-1.261, -3.2, 16.616], [-1.261, -0.249, 16.625], [1.095, -4.679, 7.974], [-3.487, -4.679, 7.975], [1.096, -1.727, 7.974], [-3.487, -1.727, 7.974], [-3.488, 1.224, 7.974], [4.629, -6.155, 8.828], [0.037, -6.154, 8.828], [4.624, -3.201, 8.828], [0.04, -3.205, 8.828], [0.045, -0.253, 8.828], [3.811, -4.679, 9.72], [-0.773, -4.679, 9.72], [3.81, -1.727, 9.719], [-0.772, -1.727, 9.72], [-0.772, 1.225, 9.72], [1.528, -6.154, 10.261], [-3.054, -6.153, 10.266], [1.528, -3.202, 10.263], [-3.053, -3.203, 10.266], [-3.054, -0.252, 10.262], [2.349, -4.676, 11.15], [-2.228, -4.676, 11.178], [2.348, -1.718, 11.167], [-2.226, -1.735, 11.166], [-2.23, 1.218, 11.151], [3.33, -6.154, 12.035], [-1.249, -6.155, 12.04], [3.332, -3.202, 12.036], [-1.25, -3.202, 12.041], [-1.252, -0.25, 12.037], [5.091, -11.812, 25.332], [5.852, -9.16, 25.272], [2.078, -12.444, 25.523], [7.735, -11.139, 25.425], [4.008, -14.33, 25.464], [9.524, -13.28, 25.469], [10.462, -10.626, 25.53], [6.75, -13.915, 25.51], [12.312, -12.891, 25.369], [8.557, -16.017, 25.503], [3.78, -12.774, 27.738], [4.691, -10.183, 27.693], [0.984, -13.464, 27.739], [6.538, -12.202, 27.684], [7.418, -9.542, 27.698], [8.325, -14.356, 27.741], [9.227, -11.67, 27.745], [5.552, -14.891, 27.742], [11.071, -13.7, 27.689], [11.994, -11.114, 27.729], [2.546, -13.889, 29.953], [3.463, -11.232, 29.953], [4.38, -8.576, 29.953], [5.296, -13.298, 29.953], [6.213, -10.642, 29.953], [7.13, -15.365, 29.953], [8.046, -12.708, 29.953], [8.963, -10.051, 29.953], [9.88, -14.774, 29.953], [10.796, -12.118, 29.953], [4.991, -11.724, 32.219], [5.908, -9.067, 32.219], [2.241, -12.314, 32.219], [7.741, -11.134, 32.219], [4.074, -14.381, 32.219], [9.574, -13.2, 32.219], [10.491, -10.543, 32.219], [6.824, -13.79, 32.219], [12.324, -12.61, 32.219], [8.658, -15.857, 32.219]]}, "notes_on_the_results": {"warnings": ["The energies of rutile's (100) slabs converge slowly with their thickness, and no thicker one was tried under this film."], "why_null": "work_to_part_before_sides_relax_J_per_m2, work_to_part_by_PET_MAD_J_per_m2 and given_back_as_sides_relax_J_per_m2 weren't calculated for the slabs that give the work to part. Values of electron_barrier_with_HSE06_edges_eV and barrier_range_over_the_middle_atoms_eV that aren't known to be sound are left out."}, "run_times": ["search of a film's placings with PET-MAD (100 atoms): 72 s on 16 vCPUs (AMD EPYC).", "r²SCAN+rVV10 relaxation of a slab, 5 runs (40 to 100 atoms): 59 to 986 s each on 16 vCPUs (AMD EPYC).", "r²SCAN+rVV10 relaxation of a joined cell (160 atoms): 3,064 s on 16 vCPUs (Intel Xeon).", "r²SCAN+rVV10 relaxation of a bare slab, 2 runs (120 atoms): 66 to 353 s each on 16 vCPUs (AMD EPYC, Intel Xeon).", "r²SCAN+rVV10 relaxation of a bare film in the DFT code, 2 runs (40 atoms): 122 to 170 s each on 16 vCPUs (Intel Xeon)."]}